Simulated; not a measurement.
{"formula": "CdSn0.9Si0.1As2", "space_group": "I-42d", "property": "random alloy", "of": {"alloy": "CdSn1-xSixAs2", "x": 0.1}, "method": {"name": "r²SCAN+rVV10 on a special quasirandom cell of 80 atoms, at 0 K and without the entropy of mixing; the gap is HSE06's without spin–orbit coupling, self-consistent on one k-point, plus what a dense mesh adds in the end members, and with degenerate band edges averaged", "program": "The DFT code, and icet 4.0 for the arrangement", "known_error": "In our tests on 14 alloys of tetrahedral semiconductors, the gap (with spin–orbit coupling, where that was calculated) was on average 0.2 eV narrower than the measured one (mostly at low temperature); and six alloys' interaction parameters lay on average 0.03 eV from those fitted to phase diagrams, usually above."}, "notes": ["In our tests two codes' mixing energies differed by up to 1.3 meV per atom, which here would be 0.06 eV in the interaction parameter.", "The cell holds only 2 Si atoms, so it is a rough stand-in for a random alloy.", "The distances are means over each shared site's 4 nearest atoms.", "The formation energy is relative to hcp Cd, diamond Si, grey Sn and grey As."], "structure": {"cell": {"a": 6.091, "c": 11.867}, "sites": [["Cd", "4a", 0, 0, 0], [{"Sn": 0.9, "Si": 0.1}, "4b", 0, 0, 0.5], ["As", "8d", 0.2574, 0.25, 0.125]], "relaxed_in": "r²SCAN+rVV10", "starting_structure": "one between the relaxed CdSnAs2 and CdSiAs2, both begun in the structure of CdSnAs2, which is a calculated one from the Materials Project"}, "values": {"band_gap_eV": 0.37, "band_gap_with_spin_orbit_eV": null, "gap_type": "direct", "valence_top_at": "Γ", "conduction_bottom_at": "Γ", "bowing_at_this_x_eV": null, "end_members_gaps_in_this_structure_eV": {"CdSnAs2": 0.27, "CdSiAs2": 1.51}, "mixing_energy_meV_per_atom": 3.0, "interaction_parameter_eV_per_shared_site": 0.132, "formation_energy_eV_per_atom": -0.179, "density_g_per_cm3": 5.61, "volume_Å3_per_atom": 27.51, "volume_above_vegards_law_percent": 0.0, "mean_nearest_neighbour_distances_Å": {"Sn–As": 2.61, "Si–As": 2.38}}, "ground_state": {"method": "r²SCAN+rVV10", "program": "dft", "energy_above_hull_meV_per_atom": 3}, "notes_on_the_results": {"notes": ["The gap with spin–orbit coupling has no value, since the coupling was calculated in r²SCAN+rVV10, whose gap is too small here, beside the coupling's strength in these elements, for its change to be carried over safely to HSE06.", "The bowing has no value, since CdSnAs2's gap is so narrow that its bands may be inverted. Taken as they stand, the gaps would give 0.27 eV.", "The structure is the supercell's average, in CdSnAs2's symmetry, and the atoms lie up to 0.23 Å from its sites. A learned potential took the relaxation's first steps, and DFT finished it."]}, "run_times": {"this_property": ["r²SCAN+rVV10 single point, 4 runs (8 atoms): from 13 s (36 k-points, spin-polarised) to 29 s (432 k-points) on 4 vCPUs (Intel Xeon), summing to 80 s.", "r²SCAN+rVV10 relaxation (8 atoms, 75 k-points, 5 steps): 15 s on 4 vCPUs (Intel Xeon).", "r²SCAN+rVV10 relaxation (8 atoms, 200 k-points, 3 steps): 16 s on 16 vCPUs (Intel Xeon).", "r²SCAN+rVV10 single point with band energies, 2 runs (8 atoms, 200 k-points): 14 s (bands at 112 k-points) and 22 s (bands at 301 k-points) on 16 vCPUs (Intel Xeon).", "r²SCAN+rVV10 single point with band energies, 5 runs: from 10 s (8 atoms, 200 k-points, bands at 3 k-points) to 7.6 min (80 atoms, 1 k-point, bands at 5 k-points) on 4 vCPUs (Intel Xeon), summing to 8.6 min.", "r²SCAN+rVV10 single point with density of states (8 atoms, 75 k-points, 600-point k-mesh for the density of states): 29 s on 4 vCPUs (Intel Xeon).", "r²SCAN+rVV10+SOC single point with density of states (8 atoms, 75 k-points, 600-point k-mesh for the density of states): 40 s on 16 vCPUs (AMD EPYC).", "r²SCAN+rVV10+SOC single point with band energies, 2 runs: 23 s (8 atoms, 75 k-points, bands at 9 k-points) and 2.2 min (80 atoms, 1 k-point, bands at 1 k-point) on 16 vCPUs (Intel Xeon).", "r²SCAN+rVV10+SOC single point with band energies, 2 runs (8 atoms, 10 k-points, bands at 5 k-points): 39 to 48 s each on 4 vCPUs (Intel Xeon).", "The learned potential PET-MAD, first guess at the structure, which DFT may not use (8 atoms): 15 s on 4 vCPUs (AMD EPYC).", "r²SCAN+rVV10 single point, 5 runs (8 atoms): from 10 s (200 k-points) to 16 s (80 k-points) on 4 vCPUs (AMD EPYC), summing to 63 s.", "r²SCAN+rVV10 relaxation, 2 runs (8 atoms, 75 k-points): 11 s (5 steps) and 11 s (4 steps) on 4 vCPUs (AMD EPYC).", "r²SCAN+rVV10 relaxation (80 atoms, 2×2×2 k-mesh, 4 steps): 1.9 min on 16 vCPUs (AMD EPYC).", "r²SCAN+rVV10 single point with band energies, 2 runs (8 atoms, 75 k-points): 9 s (bands at 11 k-points) and 13 s (bands at 38 k-points) on 4 vCPUs (AMD EPYC).", "The learned potential PET-MAD, relaxations of the shaken end members, with the choice of their supercell (80 atoms): 70 s on 4 vCPUs (AMD EPYC).", "HSE06 single point with band energies, 2 runs (8 atoms, 75 k-points, bands at 5 k-points): 7.5 to 10 min each on 4 vCPUs (Intel Xeon).", "HSE06 single point with band energies, 2 runs (8 atoms, 10 k-points, bands at 5 k-points): 38 to 52 s each on 16 vCPUs (Intel Xeon).", "icet and the learned potential PET-MAD, search for a special quasirandom structure, and its relaxation to start DFT from (80 atoms): 84 s on 4 vCPUs (AMD EPYC).", "HSE06 single point with unfolded bands (80 atoms, 1 k-point, bands at 1 k-point): 17 min on 32 vCPUs (AMD EPYC).", "HSE06 single point with unfolded bands (80 atoms, 1 k-point, bands at 1 k-point): 37 min on 60 vCPUs (Intel Xeon).", "Together these used 51 vCPU-hours.", "Of these, the runs added for a random alloy's supercell (methods run: r²SCAN+rVV10, a learned potential, HSE06, r²SCAN+rVV10+SOC) used 51 vCPU-hours.", "A calculation may also rest on runs that weren't added for it.", "Its runs, timed or not, include those on its pure end members."]}}